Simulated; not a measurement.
{"material": "Ag(111) on Si₃N₄(0001) (β-silicon nitride structure)", "family": "metal films on covalent crystals", "design": {"metal": "Ag(111)", "substrate": "Si3N4(0001)"}, "interface": "Ag(111) on Si₃N₄(0001) (β-silicon nitride structure)", "metal_structure": "fcc", "model": "A clean film on a clean face, at 0 K. It is strained to a common cell with at least six of its atoms to a layer, and never to a smaller one or a multiple of that, even where the two lattices match, so it usually meets the face at many different sites. The work of adhesion is the work to part them, or twice the metal's surface energy if that is less. The contact angle follows from it by the Young–Dupré equation.", "method": "r²SCAN+rVV10 with PAW at 450 eV, in the DFT code. The learned potential PET-MAD searched for the face's reconstruction and the film's placing, and DFT relaxed the lowest that it found, with the ceramic's lower half held and the film's outer layers rigid. There is no dipole correction. Each material's crystal and surface energy, and an insulator's band edges, were calculated once beforehand, and aren't among this design's timed runs.", "check_against_measurements": {"summary": "This method failed its check. The work of adhesion was compared with published wetting, mostly read at second hand. Nearly all is of liquid drops, whose works were divided by 0.78, the median ratio of the liquids' measured tensions to the calculated surface energies. On 27 pairs, changes were 0.65 J/m² off, where 0.45 was allowed and predicting none gives 0.61, and the values were 0.7 J/m² too high on average, perhaps because the measured faces were oxidised. Changes of metal on one crystal were 0.44 off, against 0.70, and changes of crystal 0.92, against 0.36. The angle was not scored, and the height and the barrier are unchecked. Only six of the listed crystals were compared, and no film of Sb, Bi or a compound.", "properties": {}}, "work_of_adhesion_J_per_m2": 0.96, "work_to_part_J_per_m2": 0.96, "work_to_part_before_sides_relax_J_per_m2": 1.41, "work_to_part_by_PET_MAD_J_per_m2": 0.55, "given_back_as_sides_relax_J_per_m2": {"film": 0.02, "ceramic": 0.43}, "contact_angle_degrees": 103, "metal_surface_energy_J_per_m2": 1.24, "ceramic_surface_energy_mean_of_both_faces_J_per_m2": 3.14, "first_layer_above_highest_ceramic_atom_angstrom": 2.07, "first_layer_to_nearest_ceramic_atom": {"Ag–Si": {"least_angstrom": 2.5, "mean_angstrom": 3.23, "film_atoms": 7, "film_atoms_near_the_least": 1, "near_means_within_angstrom": 0.35}, "Ag–N": {"least_angstrom": 2.21, "mean_angstrom": 2.92, "film_atoms": 7, "film_atoms_near_the_least": 2, "near_means_within_angstrom": 0.35}}, "in_the_top_angstrom_of_a_cell_of_the_bare_face": "4 N and 3 Si", "area_angstrom2": 50.0, "film_principal_strains": [-0.0038, -0.0038], "angle_as_laid_between_film_shortest_in_plane_bond_and_face_shortest_repeat_degrees": 19.1, "k_mesh": [4, 4, 1], "electron_barrier_with_HSE06_edges_eV": 4.0, "ceramic_HSE06_gap_on_its_mesh_eV": 5.77, "barrier_range_over_the_middle_atoms_eV": 0.67, "barrier_definition": "The bulk's HSE06 conduction edge, lined up on the electrostatic potential at the slab's middle atoms, less the slab's r²SCAN+rVV10 Fermi level. The range is the span of those atoms' line-ups. That span is between single sites of a thin, relaxed slab, and isn't the mean's error. In 173 test designs the innermost atoms alone moved the mean by at most about 0.25 eV.", "bulk_HSE06_and_r2SCAN_edges_seconds_on_16_CPUs": 40, "structure_relaxed_by_PET_MAD": {"cell_angstrom": [[7.595, 0.0, 0.0], [-3.798, 6.578, 0.0], [0.0, 0.0, 28.38]], "elements": ["Si", "Si", "Si", "N", "N", "N", "N", "Si", "Si", "Si", "N", "N", "N", "N", "Si", "Si", "Si", "N", "N", "N", "N", "Si", "Si", "Si", "N", "N", "N", "N", "Si", "Si", "Si", "N", "N", "N", "N", "Si", "Si", "Si", "N", "N", "N", "N", "Ag", "Ag", "Ag", "Ag", "Ag", "Ag", "Ag", "Ag", "Ag", "Ag", "Ag", "Ag", "Ag", "Ag", "Ag", "Ag", "Ag", "Ag", "Ag", "Ag", "Ag", "Ag", "Ag", "Ag", "Ag", "Ag", "Ag", "Ag"], "positions_angstrom": [[-2.221, 4.94, 6.086], [-0.219, 2.885, 6.134], [3.218, 6.413, 6.392], [1.299, 0.071, 6.286], [6.45, 1.471, 6.015], [3.501, 4.756, 5.941], [-0.791, 4.268, 5.5], [5.332, 1.457, 7.413], [3.554, 3.791, 7.425], [2.172, 1.129, 7.339], [1.731, 6.329, 7.454], [-2.39, 4.229, 7.655], [1.021, 2.484, 7.339], [3.681, 2.038, 7.194], [-1.591, 5.059, 8.875], [0.212, 2.671, 8.875], [1.379, 5.426, 8.875], [2.391, 0.204, 8.875], [6.223, 1.969, 8.875], [2.779, 4.405, 8.875], [0.0, 4.385, 8.875], [5.402, 1.504, 10.284], [3.642, 3.842, 10.332], [2.37, 1.175, 10.344], [1.508, 6.334, 10.381], [-2.391, 4.621, 10.378], [1.062, 2.291, 10.308], [3.807, 2.114, 10.28], [-1.542, 5.134, 11.828], [0.256, 2.839, 11.762], [1.679, 5.413, 11.866], [2.02, 0.274, 11.765], [6.231, 2.316, 11.507], [2.81, 4.076, 11.863], [0.118, 4.569, 12.055], [6.033, 1.646, 13.064], [3.784, 3.793, 13.391], [0.583, 0.171, 12.851], [2.534, 6.512, 12.935], [-2.628, 5.11, 13.243], [0.306, 1.871, 13.284], [4.618, 2.313, 13.655], [7.602, 2.954, 15.702], [4.847, 2.039, 15.864], [9.754, 1.121, 15.747], [5.438, 4.898, 15.725], [10.259, 3.954, 15.664], [3.209, 6.704, 15.833], [8.111, 5.785, 15.783], [9.211, 2.676, 18.117], [6.49, 1.728, 18.144], [11.374, 0.787, 18.153], [7.025, 4.518, 18.091], [4.316, 3.62, 18.145], [4.876, 6.422, 18.131], [9.739, 5.466, 18.161], [10.833, 2.348, 20.527], [8.121, 1.408, 20.527], [5.408, 0.469, 20.527], [8.663, 4.227, 20.527], [5.951, 3.288, 20.527], [6.493, 6.106, 20.527], [3.781, 5.167, 20.527], [7.578, 2.974, 22.88], [4.866, 2.035, 22.88], [9.748, 1.095, 22.88], [5.408, 4.854, 22.88], [10.291, 3.914, 22.88], [3.238, 6.733, 22.88], [8.121, 5.793, 22.88]]}, "structure_relaxed_by_DFT": {"cell_angstrom": [[7.595, 0.0, 0.0], [-3.798, 6.578, 0.0], [0.0, 0.0, 28.38]], "elements": ["Si", "Si", "Si", "N", "N", "N", "N", "Si", "Si", "Si", "N", "N", "N", "N", "Si", "Si", "Si", "N", "N", "N", "N", "Si", "Si", "Si", "N", "N", "N", "N", "Si", "Si", "Si", "N", "N", "N", "N", "Si", "Si", "Si", "N", "N", "N", "N", "Ag", "Ag", "Ag", "Ag", "Ag", "Ag", "Ag", "Ag", "Ag", "Ag", "Ag", "Ag", "Ag", "Ag", "Ag", "Ag", "Ag", "Ag", "Ag", "Ag", "Ag", "Ag", "Ag", "Ag", "Ag", "Ag", "Ag", "Ag"], "positions_angstrom": [[-2.221, 4.94, 6.086], [-0.219, 2.885, 6.134], [3.218, 6.413, 6.392], [1.299, 0.071, 6.286], [6.45, 1.471, 6.015], [3.501, 4.756, 5.941], [-0.791, 4.268, 5.5], [5.332, 1.457, 7.413], [3.554, 3.791, 7.425], [2.172, 1.129, 7.339], [1.731, 6.329, 7.454], [-2.39, 4.229, 7.655], [1.021, 2.484, 7.339], [3.681, 2.038, 7.194], [-1.591, 5.059, 8.875], [0.212, 2.671, 8.875], [1.379, 5.426, 8.875], [2.391, 0.204, 8.875], [6.223, 1.969, 8.875], [2.779, 4.405, 8.875], [0.0, 4.385, 8.875], [5.402, 1.514, 10.287], [3.636, 3.846, 10.333], [2.37, 1.175, 10.348], [1.498, 6.342, 10.376], [-2.398, 4.62, 10.371], [1.057, 2.281, 10.306], [3.804, 2.115, 10.278], [-1.552, 5.121, 11.83], [0.261, 2.846, 11.76], [1.678, 5.416, 11.864], [2.027, 0.265, 11.763], [6.23, 2.336, 11.499], [2.8, 4.081, 11.852], [0.118, 4.575, 12.048], [6.04, 1.649, 13.047], [3.75, 3.78, 13.421], [0.587, 0.164, 12.841], [2.537, 6.52, 12.92], [-2.649, 5.098, 13.226], [0.307, 1.867, 13.264], [4.646, 2.315, 13.678], [7.587, 2.916, 15.679], [4.828, 1.977, 15.853], [9.726, 1.063, 15.772], [5.429, 4.852, 15.698], [10.233, 3.916, 15.652], [3.199, 6.666, 15.827], [8.09, 5.747, 15.77], [9.198, 2.658, 18.078], [6.481, 1.706, 18.106], [11.361, 0.763, 18.127], [7.005, 4.495, 18.063], [4.293, 3.604, 18.092], [4.859, 6.399, 18.108], [9.721, 5.446, 18.125], [10.842, 2.369, 20.448], [8.129, 1.43, 20.448], [5.417, 0.49, 20.448], [8.672, 4.249, 20.448], [5.959, 3.309, 20.448], [6.502, 6.128, 20.448], [3.789, 5.188, 20.448], [7.587, 2.996, 22.8], [4.874, 2.056, 22.8], [9.757, 1.116, 22.8], [5.417, 4.875, 22.8], [10.299, 3.936, 22.8], [3.247, 6.754, 22.8], [8.129, 5.815, 22.8]]}, "run_times": ["search of a film's placings with PET-MAD (70 atoms): 78 s on 16 vCPUs (AMD EPYC).", "r²SCAN+rVV10 relaxation of a slab, 5 runs (28 to 70 atoms): 52 to 249 s each on 16 vCPUs (AMD EPYC, Intel Xeon).", "r²SCAN+rVV10 levels of a slab (70 atoms): 47 s on 16 vCPUs (AMD EPYC)."]}